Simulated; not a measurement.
{"formula": "C9H14BrN", "space_group": "P2_1", "property": "Bader charges", "method": {"name": "r²SCAN+rVV10, with Bader's analysis of the density", "program": "our DFT code", "known_error": "In our tests on over 100 crystals, our DFT code's and VASP's mean charges of an element differed by 0.01 e in the median, and by about 0.3 e at most, in perchlorates, where our DFT code's match a calculation with all the electrons."}, "notes": ["Sites are numbered by element in the order of the structure's list, and are given only where an element's atoms differ by 0.05 e or more.", "A Bader charge is not an oxidation state: in a salt it's usually smaller, and in an alloy it also counts how the atoms share the space.", "Our own script averages the atoms' charges, and gives any maximum of the density on a bond between two like atoms of a non-metal or metalloid to those atoms.", "The remaining notes are on the crystal's structure and ground state.", "In a crystal of molecules, the gap in r²SCAN+rVV10 was typically 35 to 45% narrower than by G₀W₀ in our tests."], "values": {"mean_charges_e": {"C": 0.0, "H": 0.13, "N": -1.14, "Br": -0.75}, "charges_of_unlike_sites_e": {"C1": 0.02, "C2": -0.05, "C3": -0.04, "C4": -0.03, "C5": -0.05, "C6": 0.32, "C7": -0.06, "C8": -0.05, "C9": -0.05, "H1": 0.03, "H2": 0.04, "H3": 0.47, "H4": 0.02, "H5": 0.06, "H6": 0.46, "H7": 0.05, "H8": 0.02, "H9": 0.47, "H10": 0.03, "H11": 0.04, "H12": 0.06, "H13": 0.06, "H14": 0.05}, "mean_basin_volumes_Å3": {"C": 10.2, "H": 6.1, "N": 13.0, "Br": 45.0}}, "structure": {"cell": {"a": 5.161, "b": 8.126, "c": 11.404, "beta": 95.23}, "sites": [["C", "2a", -0.0005, 0, 0.2576], ["C", "2a", 0.0155, 0.0856, 0.4714], ["C", "2a", 0.0956, 0.2907, 0.1897], ["C", "2a", 0.1233, -0.001, 0.3822], ["C", "2a", 0.133, 0.0824, 0.5861], ["C", "2a", 0.1509, 0.1086, 0.1782], ["C", "2a", 0.3519, 0.9095, 0.4098], ["C", "2a", 0.3608, 0.9934, 0.6129], ["C", "2a", 0.4695, 0.9066, 0.5243], ["H", "2a", -0.005, 0.8744, 0.2228], ["H", "2a", 0.0456, 0.1495, 0.6547], ["H", "2a", 0.1007, 0.5802, 0.9786], ["H", "2a", 0.1087, 0.817, 0.8383], ["H", "2a", 0.1624, 0.6551, 0.5486], ["H", "2a", 0.1378, 0.9339, 0.0453], ["H", "2a", 0.1307, 0.3277, 0.2816], ["H", "2a", 0.2022, 0.5426, 0.7454], ["H", "2a", 0.2119, 0.1196, -0.0003], ["H", "2a", 0.2207, 0.3647, 0.1381], ["H", "2a", 0.3588, 0.0838, 0.197], ["H", "2a", 0.3544, 0.3352, 0.4567], ["H", "2a", 0.4358, 0.8395, 0.3413], ["H", "2a", 0.4527, 0.9934, 0.7023], ["N", "2a", 0.0906, 0.0568, 0.0527], ["Br", "2a", 0.447, 0.7207, 0.0838]], "relaxed_in": "r²SCAN+rVV10", "starting_structure": "a measured one from the Crystallography Open Database"}, "ground_state": {"method": "r²SCAN+rVV10", "program": "our DFT code", "energy_above_hull_meV_per_atom": 99, "magnetic_order": "none"}, "notes_on_the_results": {"notes": ["The remaining notes are on the crystal's structure and ground state.", "Its volume ends 5% smaller than in the measured structure from which it began. The calculation leaves out thermal and zero-point expansion."]}, "run_times": {"this_property": ["Our DFT code, r²SCAN+rVV10 single point with Bader charges (50 atoms, 105 k-points): 32 s on 16 vCPUs (AMD EPYC)."]}}